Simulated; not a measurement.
{"formula": "YCoO3", "space_group": "Pnma", "property": "lattice thermal conductivity", "of": {"temperature_K": 300}, "method": {"name": "the phonons' Boltzmann equation with three-phonon, four-phonon and isotope scattering, and wave-like tunnelling between branches, on forces from r²SCAN+U", "program": "The DFT code, phono3py 4.13 and FourPhonon 1.3, with our own scripts for the force constants", "known_error": "In our test of r²SCAN near 300 K on 44 crystals that are bonded in three dimensions, it lay typically 13% above single crystals' measured values and 50% above polycrystals', and one in ten was off by a factor of 2."}, "notes": ["The crystal is taken as perfectly ordered, and any mixing of its elements on one kind of site, as in a solid solution, would usually lower the conductivity, and greatly if their masses differ widely.", "The conductivity is a mean over directions, for the perfect lattice as it is at 0 K, whether or not that survives to this temperature.", "The force constants were fitted to the forces in 70 randomly displaced supercells, with Born charges found by perturbation theory with r²SCAN+U.", "The strongest bonds set the cubic forces' share, which says little of a loosely held atom.", "The carriers' medians are weighted by the heat that each mode carries, and that of the free path needn't be the product of the other two. These medians follow whichever modes still carry the heat, so more scattering can raise them.", "Branches are counted from the lowest at each wavevector.", "The phonons' mesh has 315 wavevectors, and a listed mode's share of the heat is that of all its equivalent wavevectors together. The modes nearest Γ also stand for the longer waves that the mesh misses, so their shares, and those of the lowest frequencies, depend on the mesh.", "Tunnelling between branches is in the conductivity, and is left out of the shares of the heat and of the medians.", "The grains' walls are taken to scatter every phonon. The values by axis within one grain have the bulk crystal's tunnelling.", "An element's sites are numbered in the order in which the structure lists them.", "Wavevectors q are in the reciprocal axes of the conventional cell.", "The remaining notes are on the crystal's structure and ground state.", "A real form can lie above another if it is made at high pressure or temperature. DFT can also misrank two forms, as r²SCAN puts rutile above anatase, and hcp Co above bcc.", "In a compound of low-spin Fe, Co or Ni without moments, the gap in r²SCAN+U can be too wide as well as too narrow."], "caution": "The crystal's structure or ground state is in some doubt; see the notes after the results.", "structure": {"cell": {"a": 5.404, "b": 7.372, "c": 5.145}, "sites": [["Y", "4c", 0.0678, 0.25, 0.4825], ["Co", "4a", 0, 0, 0], ["O", "4c", 0.4737, 0.25, 0.5961], ["O", "8d", 0.2004, 0.5488, 0.6956]], "relaxed_in": "r²SCAN+U (U = 2.3 eV on Co)", "starting_structure": "a calculated one from the Materials Project"}, "values": {"conductivity_W_per_m_K": 11, "conductivity_by_axis_W_per_m_K": {"a": 11, "b": 11, "c": 11}, "isotopically_pure_conductivity_W_per_m_K": 11, "conductivity_in_100_nm_grains_W_per_m_K": 6.7, "conductivity_by_axis_within_one_100_nm_grain_W_per_m_K": {"a": 6.7, "b": 6.9, "c": 6.4}, "frequency_below_which_heat_is_carried_in_100_nm_grains_cm-1": {"50%": 108, "90%": 299}, "percent_of_heat_by_the_lowest_three_branches_in_100_nm_grains": 60, "lattice_thermal_diffusivity_mm2_per_s": 3.6, "isochoric_heat_capacity_MJ_per_m3_K": 3.01, "heat_carriers": {"median_free_path_nm": 66, "median_speed_km_per_s": 3.9, "median_lifetime_ps": 13, "percent_of_heat_capacity_that_carries_half_the_heat": 0.62}, "frequency_below_which_heat_is_carried_cm-1": {"50%": 84, "90%": 250}, "percent_of_heat_by_frequency_cm-1": {"0 to 50": 17, "50 to 100": 47, "100 to 150": 17, "150 to 200": 4, "200 to 250": 5, "250 to 300": 4, "300 to 350": 2, "over 350": 4}, "percent_of_heat_by_branch": {"1": 25, "2": 22, "3": 28, "4": 3, "5": 2, "6": 1, "7 to 60": 20}, "modes_that_carry_the_most_heat": [{"branch": 3, "at": "q = (0, 0, 1/9)", "equivalent_wavevectors": 2, "frequency_cm-1": 51, "speed_km_per_s": 7.0, "lifetime_ps": 76, "percent_of_heat": 6.6}, {"branch": 3, "at": "q = (1/7, 0, 0)", "equivalent_wavevectors": 2, "frequency_cm-1": 62, "speed_km_per_s": 6.6, "lifetime_ps": 33, "percent_of_heat": 3.4}, {"branch": 3, "at": "q = (1/7, 1/5, 1/9)", "equivalent_wavevectors": 8, "frequency_cm-1": 109, "speed_km_per_s": 6.7, "lifetime_ps": 10, "percent_of_heat": 3.1}, {"branch": 3, "at": "q = (1/7, 1/5, 0)", "equivalent_wavevectors": 4, "frequency_cm-1": 95, "speed_km_per_s": 7.0, "lifetime_ps": 14, "percent_of_heat": 2.8}, {"branch": 3, "at": "q = (1/7, 0, 1/9)", "equivalent_wavevectors": 4, "frequency_cm-1": 87, "speed_km_per_s": 7.0, "lifetime_ps": 15, "percent_of_heat": 2.8}, {"branch": 3, "at": "q = (0, 1/5, 0)", "equivalent_wavevectors": 2, "frequency_cm-1": 71, "speed_km_per_s": 7.5, "lifetime_ps": 18, "percent_of_heat": 2.5}, {"branch": 1, "at": "q = (0, 1/5, 1/9)", "equivalent_wavevectors": 4, "frequency_cm-1": 47, "speed_km_per_s": 3.9, "lifetime_ps": 41, "percent_of_heat": 2.4}, {"branch": 1, "at": "q = (1/7, 0, 0)", "equivalent_wavevectors": 2, "frequency_cm-1": 41, "speed_km_per_s": 4.5, "lifetime_ps": 44, "percent_of_heat": 2.2}], "heat_capacity_weighted_anharmonic_linewidth_percent_of_frequency": 1.2, "cubic_forces_at_classical_thermal_displacements_percent_of_harmonic": 14, "four_phonon_percent_of_heat_carrying_phonons_scattering": 4, "tunnelling_percent_of_conductivity": 4}, "ground_state": {"method": "r²SCAN+U", "program": "dft", "energy_above_hull_meV_per_atom": 17, "magnetic_order": "none"}, "notes_on_the_results": {"notes": ["The conductivity would be 5% higher without four-phonon scattering, and unchanged in the relaxation-time approximation.", "Our own correction for the longest sound waves, which phono3py's mesh samples poorly, gives 17% of the conductivity.", "Tunnelling isn't calculated again for the mean values without four-phonon scattering, with one isotope of each element and in grains, but is held at 0.39 W/(m K).", "By the fitted force constants, the lowest optical mode at Γ is 125 cm⁻¹, with 75% of its kinetic energy on Y, 13% on O (13% on O2) and 12% on Co; and the lowest mode of the waves that double the cell, at q = (0, 1/2, 0), is 87 cm⁻¹, moving the atoms mostly along c, with 54% of its kinetic energy on Y, 24% on Co and 21% on O (15% on O2).", "A separate calculation of its harmonic spectrum, by frozen waves, found no imaginary mode at its own wavevectors.", "The remaining notes are on the crystal's structure and ground state.", "The crystal lies 17 meV per atom above another structure of this formula, one from our own calculations in space group P2_1/m."]}, "run_times": {"this_property": ["Drawing of randomly displaced supercells: 2 s on 4 vCPUs (AMD EPYC).", "r²SCAN+U single point, 74 runs: from 13 s (60 atoms, 12 k-points) to 70 s (100 atoms, 18 k-points) on 16 vCPUs, summing to 35 min.", "r²SCAN+U DFPT permittivity and Born charges with their ground state (20 atoms, 72 k-points, 288-point k-mesh for the field's response in a reduced basis): 2.9 min on 16 vCPUs (AMD EPYC).", "phono3py and FourPhonon, phonon Boltzmann transport with three-phonon scattering and randomly sampled four-phonon processes, after a fit of force constants to given forces (20 atoms, 315 three-phonon q-points): 6.9 min on 16 vCPUs (Intel Xeon).", "Together these used 12 vCPU-hours."]}}